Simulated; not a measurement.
{"formula": "Y3IrGa3Sn2", "space_group": "P-62m", "property": "Mössbauer parameters", "of": {"nucleus": "119Sn"}, "method": {"name": "r²SCAN", "program": "dft", "known_error": "In our tests its isomer shifts missed 27 measured ones by 0.12 mm/s on average, and its splittings were typically a quarter off, and too large for tin(II)."}, "notes": ["The parameters are for atoms at rest. Velocities are for the γ ray of 23.87 keV. The splitting has the sign of eQVzz, for the excited level's tabulated quadrupole moment Q of −132 mb (Stone, IAEA, INDC(NDS)-0833, 2021).", "The isomer shift is against CaSnO₃ or SnO₂, from the density at the nucleus by a straight line that is fitted to the measured shifts of 27 sites. How well it ranks similar crystals hasn't been tested.", "Spin–orbit coupling is left out, which can move the gradients at and beside Ir and Sn. In our tests it moved some heavy elements' by next to nothing, and Bi's in Bi₂Se₃ by over half."], "structure": {"cell": {"a": 7.254, "c": 4.303}, "sites": [["Y", "3f", 0.3911, 0, 0], ["Ir", "1a", 0, 0, 0], ["Ga", "3g", 0.7796, 0, 0.5], ["Sn", "2d", "1/3", "2/3", 0.5]], "relaxed_in": "r²SCAN", "starting_structure": "a calculated one from the Alexandria database"}, "values": {"sites": {"Sn": {"isomer_shift_mm_per_s": 1.82, "quadrupole_splitting_mm_per_s": 1.49, "Vzz_1e21_V_per_m2": -18.0, "asymmetry": 0, "Vzz_axis": "along c"}}}, "ground_state": {"method": "r²SCAN", "program": "dft", "energy_above_hull_meV_per_atom": 27, "magnetic_order": "none"}, "notes_on_the_results": {"notes": ["By Löwdin's projections, Sn's valence shell holds 1.25 s and 3.04 p electrons, of which the p orbital along the axis of Vzz holds 1.17 electrons, and the two across it 0.94 each on average. These counts move charge from anions to cations, so they compare only between sites with like neighbours, and to about 0.03 electron. In our tests such counts followed large changes of a gradient, but not always those of about 10%. In a few test crystals an s electron was worth about +3.6 mm/s of shift, and a p electron −0.4."]}, "run_times": {"this_property": ["r²SCAN single point with electric field gradients (9 atoms, 2,736 k-points): 19 s on 16 vCPUs (AMD EPYC).", "r²SCAN single point with electric field gradients (9 atoms, 1,215 k-points): 28 s on 4 vCPUs (AMD EPYC).", "r²SCAN single point (9 atoms, 588 k-points): 38 s on 4 vCPUs (AMD EPYC).", "Together these used 9.5 vCPU-minutes."]}}